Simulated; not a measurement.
{"material": "amorphous Ga₂O₃ on GaP", "family": "amorphous insulators on silicon, germanium and other cubic channels", "design": {"channel": "GaP", "host": "Ga", "guest": null, "share": 0.1, "nitrogen": 0}, "what": "one periodic stack of amorphous Ga₂O₃ and GaP(001), with two interfaces", "formula": "Ga106O99P40", "method": "A stack is periodic, with two abrupt interfaces on GaP(001), and has no native oxide, interlayer, hydrogen or fixed charge. Both of the channel's faces end in Ga. The insulator has just enough extra anions to take the electrons of the faces' cut bonds. The insulator was melted and quenched between the faces by the learned potential PET-MAD, with every mass set to 25 u, under restraints that keep the channel whole, its back bonds free of anions, the anions apart and the film unpolarised. Then r²SCAN relaxed it for up to about eight steps at one k-point, with the channel's inner planes held, and lined up the two sides by the potentials at their atoms. The insulator's edges are medians over 6 cells of the glass alone, which PET-MAD quenched and r²SCAN relaxed. They are from PBE0 with 1/ε∞ of exact exchange, in one snapshot of PET-MAD's zero-point and 300 K vibrations. The channel's edges are HSE06's at r²SCAN's lattice, with the valence edge raised as spin–orbit coupling raises r²SCAN's. The code is our DFT code, but for the channel's lattice and spin–orbit shift and the glass's ε∞, which are VASP's.", "check_against_measurements": {"summary": "This method failed its check, against internal photoemission from one group on 12 channels and photoemission from seven groups on silicon. Between channels, a change in the insulator's conduction edge over the channel's valence edge was 0.68 eV off (root mean square), where 0.5 was allowed and predicting no change gives 0.70. A change of insulator was 0.69 eV off for electrons, against 0.64, and 0.87 for holes, against 0.92. Without silica, both were about twice as far off as predicting no change. Against internal photoemission, the conduction edges of insulators other than silica lay 0.5 eV too low on silicon, on average, and 0.5 eV too high on germanium. Barriers for holes were 0.7 eV too high on average, and Al₂O₃'s and HfO₂'s on silicon 0.9 to 2.3 eV too high. Nine of the alloy channels weren't compared, SiGe among them. The channel's gap, which the barrier for electrons subtracts, is unchecked, as are the density, the permittivity and the bonds.", "properties": {}}, "caveats": ["The potential feels no long-range field, and it sets where the ions near the interface end up, and so the interface's dipole. Melting eight pairs again in r²SCAN moved their mean barriers by up to 0.7 eV, and the standard errors leave that out.", "A stack has a gap if r²SCAN gives it over 0.3 eV at its one k-point. The others are averaged in, and the mean is unsound if they are the majority.", "By our own rule, a cell is partly crystallised if its cations' strongest Bragg peak is over half a perfect crystal's. Glassy ones have 0.15 to 0.4 of it, and some lie between.", "The hybrid's gaps of these glasses can miss those of real films by about 2 eV either way. Silica's is 9.9 eV against a measured 8.9 (Afanas'ev and Stesmans, 2000)."], "this_stack": {"electron_barrier_ev": -0.546, "hole_barrier_ev": 2.995, "r2scan_gap_at_one_k_point_ev": 1.474}, "mean_of_all_stacks": {"electron_barrier_ev": -0.652, "hole_barrier_ev": 3.101, "percent_with_a_gap": 100.0}, "partly_crystallised": false, "strongest_bragg_peak_of_the_cations": 0.247, "mean_atom_of_the_channel_faces": {"bonds_to_insulator_anions": 2.062, "bonds_to_insulator_cations": 0.125, "bonds_along_the_face": 0.0, "share_with_under_four_bonds": 0.0}, "largest_force_left_ev_angstrom": 0.068, "quench_ps": 15.0, "structure_from_learned_potential": {"lattice_angstrom": [[10.9, 0.0, 0.0], [0.0, 10.9, 0.0], [0.0, 0.0, 32.273]], "sites_fractional": [["Ga", 0.0283, 0.0186, 0.4308], ["Ga", 0.2628, 0.2525, 0.4182], ["Ga", 0.0052, 0.4936, 0.4193], ["Ga", 0.2079, 0.7193, 0.4305], ["Ga", 0.5364, 0.0421, 0.4198], ["Ga", 0.7646, 0.2595, 0.4165], ["Ga", 0.4864, 0.4715, 0.4154], ["Ga", 0.7921, 0.7717, 0.4215], ["P", 0.1313, 0.3735, 0.3777], ["P", 0.3854, 0.1268, 0.3772], ["P", 0.1319, 0.8774, 0.3848], ["P", 0.3723, 0.6303, 0.3853], ["P", 0.6322, 0.3751, 0.375], ["P", 0.8912, 0.1234, 0.3817], ["P", 0.6377, 0.8811, 0.3835], ["P", 0.8811, 0.6239, 0.3789], ["Ga", 0.0033, 0.2505, 0.3374], ["Ga", 0.2537, 0.997, 0.3392], ["Ga", 0.0059, 0.7565, 0.3392], ["Ga", 0.2542, 0.5061, 0.3385], ["Ga", 0.503, 0.2515, 0.335], ["Ga", 0.7572, 0.0032, 0.3389], ["Ga", 0.5032, 0.7546, 0.3413], ["Ga", 0.7539, 0.5065, 0.3362], ["P", 0.125, 0.125, 0.2955], ["P", 0.375, 0.375, 0.2955], ["P", 0.125, 0.625, 0.2955], ["P", 0.375, 0.875, 0.2955], ["P", 0.625, 0.125, 0.2955], ["P", 0.875, 0.375, 0.2955], ["P", 0.625, 0.625, 0.2955], ["P", 0.875, 0.875, 0.2955], ["Ga", 0.0, 0.0, 0.2533], ["Ga", 0.25, 0.25, 0.2533], ["Ga", 0.0, 0.5, 0.2533], ["Ga", 0.25, 0.75, 0.2533], ["Ga", 0.5, 0.0, 0.2533], ["Ga", 0.75, 0.25, 0.2533], ["Ga", 0.5, 0.5, 0.2533], ["Ga", 0.75, 0.75, 0.2533], ["P", 0.125, 0.375, 0.2111], ["P", 0.375, 0.125, 0.2111], ["P", 0.125, 0.875, 0.2111], ["P", 0.375, 0.625, 0.2111], ["P", 0.625, 0.375, 0.2111], ["P", 0.875, 0.125, 0.2111], ["P", 0.625, 0.875, 0.2111], ["P", 0.875, 0.625, 0.2111], ["Ga", 0.0, 0.25, 0.1689], ["Ga", 0.25, 0.0, 0.1689], ["Ga", 0.0, 0.75, 0.1689], ["Ga", 0.25, 0.5, 0.1689], ["Ga", 0.5, 0.25, 0.1689], ["Ga", 0.75, 0.0, 0.1689], ["Ga", 0.5, 0.75, 0.1689], ["Ga", 0.75, 0.5, 0.1689], ["P", 0.125, 0.125, 0.1267], ["P", 0.375, 0.375, 0.1267], ["P", 0.125, 0.625, 0.1267], ["P", 0.375, 0.875, 0.1267], ["P", 0.625, 0.125, 0.1267], ["P", 0.875, 0.375, 0.1267], ["P", 0.625, 0.625, 0.1267], ["P", 0.875, 0.875, 0.1267], ["Ga", 0.0005, 0.9938, 0.0824], ["Ga", 0.2598, 0.2393, 0.0866], ["Ga", 0.0032, 0.492, 0.0838], ["Ga", 0.257, 0.7463, 0.0836], ["Ga", 0.5039, 0.9924, 0.084], ["Ga", 0.754, 0.2505, 0.083], ["Ga", 0.5055, 0.4987, 0.0831], ["Ga", 0.7594, 0.7407, 0.0812], ["P", 0.1405, 0.365, 0.0471], ["P", 0.3781, 0.115, 0.0423], ["P", 0.1279, 0.8593, 0.0402], ["P", 0.3849, 0.6244, 0.0392], ["P", 0.6299, 0.375, 0.0398], ["P", 0.8791, 0.1254, 0.0397], ["P", 0.6278, 0.8694, 0.0397], ["P", 0.879, 0.602, 0.0371], ["Ga", 0.0331, 0.2382, 0.0026], ["Ga", 0.2381, 0.0041, 0.0013], ["Ga", 0.04, 0.6956, 0.9992], ["Ga", 0.2766, 0.4696, 0.0034], ["Ga", 0.4927, 0.2536, 0.0014], ["Ga", 0.7252, 0.0239, 0.001], ["Ga", 0.5241, 0.7298, 0.9945], ["Ga", 0.7335, 0.4973, 0.988], ["Ga", 0.0528, 0.1927, 0.6929], ["O", 0.0062, 0.0425, 0.4889], ["O", 0.6595, 0.0174, 0.6412], ["Ga", 0.899, 0.326, 0.4997], ["O", 0.4803, 0.009, 0.7318], ["O", 0.9411, 0.8904, 0.7703], ["O", 0.8268, 0.927, 0.6865], ["Ga", 0.4368, 0.3927, 0.4974], ["Ga", 0.4679, 0.6767, 0.8138], ["O", 0.8023, 0.1764, 0.9008], ["O", 0.2106, 0.4034, 0.5911], ["Ga", 0.112, 0.5504, 0.6086], ["O", 0.1475, 0.2318, 0.6471], ["Ga", 0.388, 0.5617, 0.6468], ["O", 0.0916, 0.1421, 0.5656], ["Ga", 0.979, 0.7152, 0.7725], ["O", 0.1261, 0.3471, 0.8238], ["Ga", 0.6031, 0.6802, 0.9107], ["Ga", 0.1451, 0.0577, 0.9207], ["O", 0.6483, 0.1592, 0.444], ["Ga", 0.9864, 0.2723, 0.7919], ["Ga", 0.6474, 0.0981, 0.9213], ["O", 0.3377, 0.1489, 0.6893], ["Ga", 0.435, 0.6647, 0.5475], ["Ga", 0.6947, 0.5458, 0.4931], ["Ga", 0.6666, 0.7958, 0.5119], ["O", 0.9181, 0.9629, 0.6037], ["Ga", 0.9196, 0.0778, 0.8741], ["O", 0.643, 0.6307, 0.9686], ["O", 0.0733, 0.513, 0.6685], ["O", 0.2459, 0.8003, 0.4814], ["O", 0.9698, 0.7423, 0.9527], ["O", 0.2518, 0.6486, 0.6306], ["Ga", 0.106, 0.4677, 0.7237], ["O", 0.9718, 0.4064, 0.6013], ["O", 0.6362, 0.1696, 0.7059], ["Ga", 0.7358, 0.7897, 0.666], ["O", 0.4643, 0.3251, 0.7517], ["Ga", 0.8136, 0.0766, 0.6293], ["O", 0.7472, 0.4081, 0.9367], ["O", 0.4896, 0.5396, 0.7815], ["Ga", 0.0467, 0.5025, 0.8405], ["Ga", 0.5173, 0.3844, 0.804], ["O", 0.273, 0.1383, 0.8829], ["O", 0.0462, 0.1925, 0.8986], ["O", 0.882, 0.3714, 0.4438], ["O", 0.7754, 0.2251, 0.6009], ["Ga", 0.8425, 0.0217, 0.7914], ["Ga", 0.0858, 0.2849, 0.5957], ["O", 0.3559, 0.5286, 0.5211], ["Ga", 0.6451, 0.0951, 0.5002], ["O", 0.9854, 0.3546, 0.9654], ["Ga", 0.3693, 0.4735, 0.879], ["O", 0.197, 0.9474, 0.627], ["Ga", 0.6273, 0.3881, 0.8957], ["O", 0.3032, 0.7722, 0.5613], ["O", 0.0487, 0.7684, 0.7136], ["O", 0.919, 0.4244, 0.81], ["Ga", 0.894, 0.3129, 0.9198], ["O", 0.7408, 0.7447, 0.611], ["O", 0.4825, 0.1046, 0.8133], ["Ga", 0.4497, 0.7829, 0.716], ["Ga", 0.205, 0.7157, 0.8539], ["O", 0.2911, 0.8516, 0.8662], ["Ga", 0.9757, 0.9191, 0.715], ["O", 0.459, 0.8798, 0.6152], ["Ga", 0.6559, 0.6042, 0.5943], ["O", 0.5601, 0.2355, 0.899], ["Ga", 0.5268, 0.968, 0.7861], ["Ga", 0.6515, 0.993, 0.708], ["Ga", 0.1484, 0.1545, 0.5069], ["O", 0.3794, 0.4049, 0.6679], ["O", 0.5341, 0.3039, 0.5346], ["O", 0.7917, 0.4426, 0.5228], ["O", 0.5637, 0.476, 0.4674], ["O", 0.2467, 0.5109, 0.7454], ["O", 0.8095, 0.3863, 0.6837], ["O", 0.2902, 0.0476, 0.5274], ["O", 0.2694, 0.9564, 0.9463], ["O", 0.1664, 0.1464, 0.4483], ["O", 0.1115, 0.6098, 0.8839], ["Ga", 0.3204, 0.2625, 0.6454], ["O", 0.5092, 0.0112, 0.8969], ["Ga", 0.4052, 0.1742, 0.5477], ["O", 0.9168, 0.8642, 0.4451], ["O", 0.9995, 0.6911, 0.6179], ["O", 0.4817, 0.7754, 0.9389], ["O", 0.3423, 0.6115, 0.8461], ["O", 0.9655, 0.5607, 0.7415], ["O", 0.7572, 0.9685, 0.9472], ["Ga", 0.1658, 0.7384, 0.5301], ["O", 0.6597, 0.4137, 0.8379], ["O", 0.8024, 0.951, 0.8443], ["O", 0.7656, 0.7469, 0.8995], ["Ga", 0.4705, 0.1765, 0.7261], ["O", 0.115, 0.5841, 0.5473], ["O", 0.3851, 0.3639, 0.9784], ["O", 0.82, 0.6519, 0.6836], ["O", 0.0939, 0.6622, 0.8102], ["O", 0.1059, 0.5968, 0.4494], ["O", 0.7287, 0.9496, 0.4963], ["O", 0.2973, 0.2872, 0.519], ["O", 0.2329, 0.406, 0.9049], ["Ga", 0.3895, 0.8949, 0.91], ["O", 0.4096, 0.3384, 0.8453], ["Ga", 0.9938, 0.6612, 0.6751], ["O", 0.4616, 0.8054, 0.7754], ["O", 0.7756, 0.2097, 0.5159], ["Ga", 0.0851, 0.9857, 0.5865], ["Ga", 0.0928, 0.4967, 0.9276], ["Ga", 0.203, 0.4384, 0.533], ["Ga", 0.7525, 0.788, 0.8438], ["Ga", 0.3076, 0.8129, 0.6202], ["O", 0.7119, 0.4568, 0.7562], ["O", 0.6104, 0.1378, 0.9775], ["Ga", 0.4029, 0.4828, 0.7321], ["O", 0.9635, 0.1206, 0.8208], ["O", 0.7142, 0.6935, 0.4658], ["O", 0.9993, 0.9589, 0.9051], ["O", 0.4525, 0.6171, 0.6979], ["O", 0.8955, 0.1681, 0.6713], ["Ga", 0.9012, 0.9118, 0.5008], ["O", 0.4946, 0.8007, 0.5154], ["Ga", 0.8752, 0.8529, 0.9288], ["O", 0.4834, 0.0164, 0.4725], ["O", 0.8594, 0.1816, 0.7589], ["O", 0.5876, 0.7309, 0.8503], ["O", 0.6988, 0.445, 0.6009], ["Ga", 0.8292, 0.368, 0.6275], ["O", 0.0645, 0.3238, 0.5133], ["O", 0.3763, 0.3614, 0.4424], ["O", 0.9708, 0.4383, 0.8911], ["O", 0.1525, 0.5701, 0.9754], ["O", 0.8346, 0.7832, 0.5338], ["Ga", 0.5241, 0.0267, 0.6066], ["O", 0.4058, 0.1692, 0.6063], ["O", 0.1263, 0.1152, 0.9773], ["Ga", 0.1767, 0.2735, 0.8717], ["O", 0.3199, 0.8455, 0.6867], ["Ga", 0.8111, 0.5209, 0.7187], ["O", 0.6922, 0.9745, 0.7668], ["Ga", 0.7727, 0.5034, 0.8064], ["Ga", 0.4394, 0.1525, 0.866], ["Ga", 0.901, 0.7927, 0.5858], ["O", 0.8227, 0.6723, 0.8071], ["Ga", 0.2547, 0.9976, 0.6815], ["O", 0.0586, 0.3048, 0.7355], ["Ga", 0.6962, 0.3164, 0.5555], ["O", 0.5217, 0.5216, 0.9019], ["Ga", 0.7854, 0.2412, 0.7129], ["O", 0.4867, 0.609, 0.6024], ["O", 0.6052, 0.8274, 0.6977], ["Ga", 0.374, 0.9169, 0.5026], ["O", 0.0534, 0.8559, 0.5492], ["O", 0.5507, 0.0709, 0.5506], ["O", 0.6237, 0.631, 0.5384], ["O", 0.1008, 0.0338, 0.7063]]}, "structure_after_r2scan": {"lattice_angstrom": [[10.9, 0.0, 0.0], [0.0, 10.9, 0.0], [0.0, 0.0, 32.273]], "sites_fractional": [["Ga", 0.016, 0.0229, 0.4321], ["Ga", 0.2544, 0.2543, 0.4192], ["Ga", 0.999, 0.4978, 0.421], ["Ga", 0.2006, 0.723, 0.4315], ["Ga", 0.5293, 0.0451, 0.4202], ["Ga", 0.7575, 0.262, 0.4175], ["Ga", 0.4776, 0.474, 0.416], ["Ga", 0.7828, 0.7772, 0.423], ["P", 0.1248, 0.3768, 0.3788], ["P", 0.3787, 0.1293, 0.3778], ["P", 0.1251, 0.8808, 0.3861], ["P", 0.3657, 0.6328, 0.3859], ["P", 0.6265, 0.3787, 0.3762], ["P", 0.8851, 0.1262, 0.3824], ["P", 0.6318, 0.8845, 0.3839], ["P", 0.8746, 0.6277, 0.3807], ["Ga", 0.0015, 0.2504, 0.3376], ["Ga", 0.2505, 0.9962, 0.3392], ["Ga", 0.0036, 0.7558, 0.3396], ["Ga", 0.2517, 0.5051, 0.3387], ["Ga", 0.5014, 0.251, 0.3355], ["Ga", 0.755, 0.0032, 0.3389], ["Ga", 0.5005, 0.7536, 0.3413], ["Ga", 0.7527, 0.5059, 0.3366], ["P", 0.125, 0.125, 0.2955], ["P", 0.375, 0.375, 0.2955], ["P", 0.125, 0.625, 0.2955], ["P", 0.375, 0.875, 0.2955], ["P", 0.625, 0.125, 0.2955], ["P", 0.875, 0.375, 0.2955], ["P", 0.625, 0.625, 0.2955], ["P", 0.875, 0.875, 0.2955], ["Ga", 0.0, 0.0, 0.2533], ["Ga", 0.25, 0.25, 0.2533], ["Ga", 0.0, 0.5, 0.2533], ["Ga", 0.25, 0.75, 0.2533], ["Ga", 0.5, 0.0, 0.2533], ["Ga", 0.75, 0.25, 0.2533], ["Ga", 0.5, 0.5, 0.2533], ["Ga", 0.75, 0.75, 0.2533], ["P", 0.125, 0.375, 0.2111], ["P", 0.375, 0.125, 0.2111], ["P", 0.125, 0.875, 0.2111], ["P", 0.375, 0.625, 0.2111], ["P", 0.625, 0.375, 0.2111], ["P", 0.875, 0.125, 0.2111], ["P", 0.625, 0.875, 0.2111], ["P", 0.875, 0.625, 0.2111], ["Ga", 0.0, 0.25, 0.1689], ["Ga", 0.25, 0.0, 0.1689], ["Ga", 0.0, 0.75, 0.1689], ["Ga", 0.25, 0.5, 0.1689], ["Ga", 0.5, 0.25, 0.1689], ["Ga", 0.75, 0.0, 0.1689], ["Ga", 0.5, 0.75, 0.1689], ["Ga", 0.75, 0.5, 0.1689], ["P", 0.125, 0.125, 0.1267], ["P", 0.375, 0.375, 0.1267], ["P", 0.125, 0.625, 0.1267], ["P", 0.375, 0.875, 0.1267], ["P", 0.625, 0.125, 0.1267], ["P", 0.875, 0.375, 0.1267], ["P", 0.625, 0.625, 0.1267], ["P", 0.875, 0.875, 0.1267], ["Ga", 0.9972, 0.9965, 0.0826], ["Ga", 0.2545, 0.244, 0.0863], ["Ga", 0.9982, 0.4965, 0.0839], ["Ga", 0.2525, 0.7496, 0.0839], ["Ga", 0.499, 0.9971, 0.0841], ["Ga", 0.7501, 0.253, 0.0833], ["Ga", 0.5015, 0.5019, 0.0835], ["Ga", 0.7549, 0.7447, 0.0816], ["P", 0.1329, 0.3694, 0.0466], ["P", 0.3704, 0.1187, 0.0417], ["P", 0.1221, 0.863, 0.0402], ["P", 0.3774, 0.6268, 0.0398], ["P", 0.6239, 0.3782, 0.0402], ["P", 0.8717, 0.1269, 0.0397], ["P", 0.6219, 0.8738, 0.0401], ["P", 0.8705, 0.6062, 0.0376], ["Ga", 0.0188, 0.2458, 0.0029], ["Ga", 0.2256, 0.012, 0.0012], ["Ga", 0.0285, 0.7032, 0.9998], ["Ga", 0.2671, 0.4755, 0.0028], ["Ga", 0.4832, 0.2608, 0.0019], ["Ga", 0.7143, 0.0298, 0.001], ["Ga", 0.5123, 0.7374, 0.996], ["Ga", 0.7205, 0.5052, 0.9889], ["Ga", 0.0218, 0.207, 0.6928], ["O", 0.9873, 0.0548, 0.4899], ["O", 0.6307, 0.0308, 0.6416], ["Ga", 0.878, 0.3362, 0.5017], ["O", 0.4482, 0.0247, 0.7333], ["O", 0.9099, 0.9063, 0.7723], ["O", 0.7936, 0.9394, 0.6893], ["Ga", 0.4161, 0.4075, 0.4981], ["Ga", 0.4386, 0.6894, 0.8158], ["O", 0.7786, 0.1842, 0.902], ["O", 0.1849, 0.4149, 0.593], ["Ga", 0.0839, 0.5635, 0.6102], ["O", 0.1133, 0.2464, 0.6465], ["Ga", 0.3603, 0.5741, 0.6484], ["O", 0.0693, 0.1503, 0.5667], ["Ga", 0.947, 0.7295, 0.7744], ["O", 0.0948, 0.3565, 0.8252], ["Ga", 0.5821, 0.6864, 0.9123], ["Ga", 0.1241, 0.0646, 0.9215], ["O", 0.6399, 0.1618, 0.4446], ["Ga", 0.9541, 0.2849, 0.7934], ["Ga", 0.6264, 0.1048, 0.9219], ["O", 0.3053, 0.1627, 0.6888], ["Ga", 0.4121, 0.6793, 0.5489], ["Ga", 0.6754, 0.5594, 0.4947], ["Ga", 0.6468, 0.8078, 0.5132], ["O", 0.8899, 0.9743, 0.6056], ["Ga", 0.8965, 0.0861, 0.8758], ["O", 0.628, 0.6373, 0.9693], ["O", 0.0433, 0.5281, 0.67], ["O", 0.2301, 0.8111, 0.4825], ["O", 0.9478, 0.7479, 0.9545], ["O", 0.2239, 0.6604, 0.6323], ["Ga", 0.0735, 0.48, 0.725], ["O", 0.9452, 0.4224, 0.6026], ["O", 0.6048, 0.1828, 0.7065], ["Ga", 0.7036, 0.8038, 0.6679], ["O", 0.433, 0.3373, 0.7528], ["Ga", 0.7839, 0.0905, 0.63], ["O", 0.7238, 0.416, 0.937], ["O", 0.4578, 0.5516, 0.7832], ["Ga", 0.0171, 0.513, 0.8425], ["Ga", 0.4865, 0.3957, 0.8053], ["O", 0.2472, 0.1474, 0.8839], ["O", 0.0214, 0.1998, 0.9001], ["O", 0.8736, 0.3741, 0.4454], ["O", 0.7525, 0.2396, 0.6019], ["Ga", 0.8098, 0.0361, 0.7935], ["Ga", 0.0555, 0.2989, 0.5931], ["O", 0.3353, 0.5429, 0.5226], ["Ga", 0.6264, 0.1046, 0.5013], ["O", 0.9629, 0.3624, 0.9666], ["Ga", 0.3427, 0.4831, 0.8808], ["O", 0.1654, 0.9566, 0.6287], ["Ga", 0.6005, 0.3973, 0.8973], ["O", 0.279, 0.7844, 0.5633], ["O", 0.0137, 0.7828, 0.7157], ["O", 0.8883, 0.4378, 0.8114], ["Ga", 0.8691, 0.3213, 0.9212], ["O", 0.7108, 0.7592, 0.6128], ["O", 0.4532, 0.116, 0.8157], ["Ga", 0.4178, 0.7961, 0.7179], ["Ga", 0.1774, 0.7249, 0.8551], ["O", 0.2709, 0.8571, 0.8666], ["Ga", 0.9443, 0.9349, 0.717], ["O", 0.4268, 0.8981, 0.6193], ["Ga", 0.629, 0.617, 0.5958], ["O", 0.536, 0.2438, 0.9009], ["Ga", 0.4942, 0.9821, 0.7874], ["Ga", 0.621, 0.0063, 0.7099], ["Ga", 0.128, 0.1624, 0.508], ["O", 0.349, 0.417, 0.6688], ["O", 0.5113, 0.3197, 0.5362], ["O", 0.7712, 0.4543, 0.524], ["O", 0.5454, 0.4896, 0.469], ["O", 0.2144, 0.52, 0.7472], ["O", 0.7797, 0.3997, 0.6849], ["O", 0.2726, 0.0623, 0.5272], ["O", 0.2488, 0.961, 0.9461], ["O", 0.1529, 0.154, 0.4499], ["O", 0.0871, 0.618, 0.8855], ["Ga", 0.2863, 0.2777, 0.6446], ["O", 0.486, 0.0197, 0.8984], ["Ga", 0.3836, 0.1906, 0.5481], ["O", 0.9052, 0.87, 0.4482], ["O", 0.9717, 0.7058, 0.6198], ["O", 0.4635, 0.7835, 0.9406], ["O", 0.3142, 0.6196, 0.8476], ["O", 0.9343, 0.5747, 0.7424], ["O", 0.7394, 0.9734, 0.9469], ["Ga", 0.1444, 0.7516, 0.5305], ["O", 0.6292, 0.4261, 0.839], ["O", 0.7732, 0.9623, 0.846], ["O", 0.7446, 0.7522, 0.8997], ["Ga", 0.4385, 0.1914, 0.7253], ["O", 0.0941, 0.5979, 0.5492], ["O", 0.3776, 0.3715, 0.9779], ["O", 0.7874, 0.6641, 0.6844], ["O", 0.0613, 0.6758, 0.8122], ["O", 0.1004, 0.6, 0.4517], ["O", 0.714, 0.9615, 0.5006], ["O", 0.2755, 0.304, 0.5198], ["O", 0.2074, 0.413, 0.9066], ["Ga", 0.3694, 0.8994, 0.9108], ["O", 0.3817, 0.3483, 0.8471], ["Ga", 0.9622, 0.6749, 0.6768], ["O", 0.4316, 0.8182, 0.7772], ["O", 0.7531, 0.2218, 0.5177], ["Ga", 0.0561, 0.9964, 0.5878], ["Ga", 0.069, 0.5046, 0.9295], ["Ga", 0.1836, 0.4532, 0.535], ["Ga", 0.7236, 0.7995, 0.845], ["Ga", 0.2785, 0.8245, 0.6217], ["O", 0.6807, 0.4696, 0.7573], ["O", 0.5998, 0.1443, 0.9783], ["Ga", 0.3712, 0.4955, 0.734], ["O", 0.9323, 0.1336, 0.8222], ["O", 0.6965, 0.706, 0.4674], ["O", 0.9791, 0.9646, 0.9049], ["O", 0.4207, 0.63, 0.7], ["O", 0.8629, 0.1779, 0.6736], ["Ga", 0.8861, 0.9201, 0.5032], ["O", 0.475, 0.8166, 0.5187], ["Ga", 0.8558, 0.8573, 0.929], ["O", 0.4703, 0.0243, 0.4729], ["O", 0.8232, 0.1978, 0.7613], ["O", 0.5608, 0.7397, 0.8519], ["O", 0.6726, 0.4584, 0.602], ["Ga", 0.8026, 0.3832, 0.6288], ["O", 0.0411, 0.3341, 0.5191], ["O", 0.3667, 0.3651, 0.4432], ["O", 0.946, 0.4471, 0.8928], ["O", 0.1377, 0.5766, 0.9762], ["O", 0.8135, 0.789, 0.5357], ["Ga", 0.4946, 0.0416, 0.6074], ["O", 0.3776, 0.1855, 0.6066], ["O", 0.1117, 0.1221, 0.9777], ["Ga", 0.1499, 0.2827, 0.8728], ["O", 0.2865, 0.858, 0.6897], ["Ga", 0.7799, 0.5342, 0.7199], ["O", 0.6599, 0.9887, 0.7686], ["Ga", 0.7415, 0.516, 0.8075], ["Ga", 0.414, 0.1619, 0.8687], ["Ga", 0.8705, 0.8042, 0.5882], ["O", 0.7913, 0.6857, 0.8071], ["Ga", 0.2235, 0.01, 0.6824], ["O", 0.0253, 0.3169, 0.7362], ["Ga", 0.673, 0.3299, 0.5563], ["O", 0.4954, 0.5309, 0.9037], ["Ga", 0.7536, 0.2553, 0.7144], ["O", 0.4608, 0.6243, 0.6046], ["O", 0.5727, 0.8413, 0.6994], ["Ga", 0.3557, 0.9307, 0.5026], ["O", 0.0304, 0.87, 0.5491], ["O", 0.5275, 0.0856, 0.5518], ["O", 0.6004, 0.6419, 0.5399], ["O", 0.0695, 0.0481, 0.707]]}, "definitions": "The barrier for holes is the channel's valence edge less the insulator's, and that for electrons is the insulator's conduction edge less the channel's. By our own rule, the glass's valence edge passes over one filled level for every 20 anions, which in oxides usually puts it 0.2 to 0.7 eV under the highest, and with nitrogen can put it further. Its conduction edge passes over up to as many empty levels that are spread over fewer than ten atoms.", "run_times": ["r²SCAN and HSE06 on the channel's crystal in our DFT code (8 atoms): 15 s on 16 vCPUs (AMD EPYC).", "melt, quench and vibrations of the glass with PET-MAD, 6 runs (125 atoms): 2,142 to 2,286 s each on 4 vCPUs (AMD EPYC).", "r²SCAN relaxation of the glass in our DFT code, 6 runs (125 atoms): 135 to 645 s each on 16 vCPUs (AMD EPYC, Intel Xeon).", "levels of the glass in our DFT code, once with HSE06 and twice with dielectric-dependent PBE0, 6 runs (125 atoms): 434 to 827 s each on 16 vCPUs (AMD EPYC).", "melt and quench of the insulator on the channel with PET-MAD, 10 runs (245 atoms): 880 to 1,503 s each on 16 vCPUs (AMD EPYC, Intel Xeon).", "r²SCAN relaxation of the stack in our DFT code, 10 runs (245 atoms): 191 to 496 s each on 16 vCPUs (AMD EPYC, Intel Xeon)."]}